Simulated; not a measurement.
{"material": "amorphous Si₀.₈Ga₀.₂O₁.₉ on GaAs", "family": "amorphous insulators on silicon, germanium and other cubic channels", "design": {"channel": "GaAs", "host": "Si", "guest": "Ga", "share": 0.2, "nitrogen": 0}, "what": "one cell of amorphous Si₀.₈Ga₀.₂O₁.₉", "formula": "Ga8O76Si32", "method": "Quenched from the melt with the learned potential PET-MAD, which also gave the vibrations, and relaxed with its cell in r²SCAN (our DFT code). The gap with vibrations is from one snapshot, so its difference from the gap at rest is noisy. A gap is at Γ. It passes over one filled level for every 20 anions, and up to as many empty ones that are spread over fewer than ten atoms. The optical permittivity is from r²SCAN in VASP.", "check_against_measurements": {"summary": "This method failed its check, against internal photoemission from one group on 12 channels and photoemission from seven groups on silicon. Between channels, a change in the insulator's conduction edge over the channel's valence edge was 0.68 eV off (root mean square), where 0.5 was allowed and predicting no change gives 0.70. A change of insulator was 0.69 eV off for electrons, against 0.64, and 0.87 for holes, against 0.92. Without silica, both were about twice as far off as predicting no change. Against internal photoemission, the conduction edges of insulators other than silica lay 0.5 eV too low on silicon, on average, and 0.5 eV too high on germanium. Barriers for holes were 0.7 eV too high on average, and Al₂O₃'s and HfO₂'s on silicon 0.9 to 2.3 eV too high. Nine of the alloy channels weren't compared, SiGe among them. The channel's gap, which the barrier for electrons subtracts, is unchecked, as are the density, the permittivity and the bonds.", "properties": {}}, "caveats": ["By our own rule, a cell is partly crystallised if its cations' strongest Bragg peak is over half a perfect crystal's. Glassy ones have 0.15 to 0.4 of it, and some lie between.", "The hybrid's gaps of these glasses can miss those of real films by about 2 eV either way. Silica's is 9.9 eV against a measured 8.9 (Afanas'ev and Stesmans, 2000)."], "quench_ps": 13.8, "partly_crystallised": false, "density_g_cm3": 2.458, "optical_permittivity_zz": 2.197, "gap_ev": {"r2scan": 4.584, "hse06": 5.797, "dielectric_dependent_pbe0": 8.763, "dielectric_dependent_pbe0_with_vibrations": 8.336}, "cations": {"Ga": {"anions_around": 3.75, "median_bond_angstrom": 1.816}, "Si": {"anions_around": 4.0, "median_bond_angstrom": 1.619}}, "largest_force_left_ev_angstrom": 0.023, "structure_from_learned_potential": {"lattice_angstrom": [[12.221, 0.0, 0.0], [0.0, 12.221, 0.0], [0.0, 0.0, 12.221]], "sites_fractional": [["O", 0.719, 0.6793, 0.9332], ["O", 0.0761, 0.722, 0.027], ["O", 0.714, 0.941, 0.5665], ["O", 0.5171, 0.2623, 0.3415], ["Si", 0.1486, 0.9006, 0.8402], ["Si", 0.0273, 0.8155, 0.5227], ["Ga", 0.9484, 0.4674, 0.0737], ["Si", 0.3159, 0.7399, 0.4097], ["O", 0.4866, 0.1307, 0.1759], ["O", 0.0628, 0.4023, 0.0127], ["O", 0.2629, 0.1829, 0.8395], ["Si", 0.8135, 0.8817, 0.0705], ["O", 0.5675, 0.7765, 0.6335], ["O", 0.2634, 0.4722, 0.0161], ["Ga", 0.1027, 0.5938, 0.4812], ["Si", 0.067, 0.8516, 0.0591], ["Ga", 0.2622, 0.7978, 0.6079], ["O", 0.3603, 0.3214, 0.1535], ["O", 0.0078, 0.6884, 0.55], ["Si", 0.7417, 0.6295, 0.4561], ["O", 0.0519, 0.8286, 0.391], ["Si", 0.9324, 0.5236, 0.3318], ["O", 0.7521, 0.7421, 0.524], ["Si", 0.6615, 0.2955, 0.615], ["O", 0.3632, 0.7725, 0.9794], ["O", 0.4158, 0.6708, 0.3579], ["Si", 0.29, 0.0632, 0.3499], ["O", 0.4734, 0.4831, 0.0723], ["O", 0.633, 0.3421, 0.1296], ["O", 0.866, 0.0893, 0.4837], ["O", 0.941, 0.8846, 0.0378], ["O", 0.908, 0.4765, 0.21], ["O", 0.7384, 0.9094, 0.9664], ["Si", 0.9825, 0.3956, 0.5358], ["O", 0.575, 0.3442, 0.5309], ["O", 0.7403, 0.5368, 0.5514], ["O", 0.336, 0.1392, 0.0352], ["O", 0.0585, 0.9772, 0.7858], ["O", 0.7173, 0.1435, 0.2679], ["Si", 0.1434, 0.8681, 0.3064], ["Si", 0.7278, 0.0122, 0.2653], ["Si", 0.8223, 0.9648, 0.4898], ["O", 0.6038, 0.9624, 0.2567], ["Si", 0.4911, 0.671, 0.662], ["O", 0.3548, 0.8331, 0.4961], ["O", 0.1198, 0.771, 0.8196], ["O", 0.4776, 0.4682, 0.3847], ["O", 0.778, 0.7591, 0.1197], ["Si", 0.4932, 0.2142, 0.7337], ["O", 0.1442, 0.9186, 0.9731], ["Si", 0.3202, 0.2146, 0.5594], ["Si", 0.7904, 0.4884, 0.6621], ["Si", 0.3664, 0.1961, 0.9189], ["O", 0.47, 0.601, 0.5531], ["O", 0.4771, 0.3453, 0.7457], ["O", 0.1831, 0.9884, 0.3438], ["O", 0.5343, 0.5935, 0.7589], ["O", 0.9845, 0.2619, 0.5457], ["Si", 0.4778, 0.8232, 0.0218], ["Ga", 0.3747, 0.8126, 0.8364], ["O", 0.0518, 0.5775, 0.3409], ["Si", 0.3713, 0.404, 0.0486], ["O", 0.8759, 0.131, 0.6898], ["Si", 0.1579, 0.4532, 0.9356], ["O", 0.1305, 0.8608, 0.5957], ["O", 0.366, 0.3173, 0.4895], ["O", 0.4707, 0.1504, 0.8494], ["O", 0.7958, 0.9767, 0.1584], ["Si", 0.8273, 0.6061, 0.8851], ["O", 0.9203, 0.4246, 0.4214], ["O", 0.623, 0.6271, 0.3971], ["O", 0.5667, 0.7412, 0.0738], ["Si", 0.1855, 0.2653, 0.7694], ["Si", 0.4834, 0.3463, 0.4348], ["O", 0.8542, 0.5124, 0.9714], ["O", 0.9204, 0.8921, 0.5412], ["Ga", 0.9998, 0.1029, 0.7566], ["O", 0.4586, 0.9249, 0.1047], ["O", 0.0995, 0.8747, 0.1828], ["O", 0.2369, 0.6678, 0.4958], ["O", 0.3726, 0.73, 0.707], ["Si", 0.4989, 0.5916, 0.4229], ["Ga", 0.6108, 0.2378, 0.2313], ["Si", 0.6841, 0.6809, 0.0686], ["Ga", 0.5666, 0.4517, 0.7973], ["Si", 0.0606, 0.6847, 0.8998], ["Si", 0.6036, 0.4504, 0.0602], ["O", 0.5256, 0.8504, 0.8918], ["O", 0.2917, 0.1196, 0.4698], ["O", 0.2222, 0.2545, 0.641], ["O", 0.7887, 0.5686, 0.7656], ["Si", 0.4863, 0.9967, 0.2136], ["O", 0.7711, 0.2646, 0.5529], ["O", 0.0612, 0.2291, 0.7861], ["Si", 0.3622, 0.1898, 0.1558], ["O", 0.3966, 0.322, 0.9478], ["O", 0.2721, 0.9092, 0.7876], ["O", 0.6182, 0.1964, 0.6908], ["O", 0.931, 0.6858, 0.8715], ["O", 0.3969, 0.9908, 0.3109], ["Ga", 0.6773, 0.826, 0.8644], ["O", 0.1161, 0.5677, 0.8846], ["O", 0.8342, 0.6103, 0.3653], ["O", 0.2464, 0.7844, 0.3069], ["O", 0.1946, 0.3838, 0.8287], ["Si", 0.8773, 0.187, 0.5699], ["O", 0.4143, 0.1655, 0.6393], ["O", 0.7859, 0.946, 0.3641], ["Si", 0.6941, 0.8186, 0.6156], ["O", 0.7443, 0.8133, 0.7374], ["O", 0.6711, 0.5574, 0.1094], ["O", 0.6272, 0.4398, 0.9306], ["O", 0.9069, 0.4348, 0.6415], ["O", 0.6931, 0.399, 0.7005], ["O", 0.0975, 0.4576, 0.5429], ["O", 0.281, 0.1538, 0.2518]]}, "structure_after_r2scan": {"lattice_angstrom": [[12.288, 0.117, 0.107], [0.117, 12.211, 0.083], [0.107, 0.083, 12.034]], "sites_fractional": [["O", 0.7194, 0.6776, 0.932], ["O", 0.0747, 0.7259, 0.0303], ["O", 0.7115, 0.9422, 0.5675], ["O", 0.518, 0.2592, 0.345], ["Si", 0.1481, 0.907, 0.8393], ["Si", 0.026, 0.81, 0.5265], ["Ga", 0.9519, 0.4649, 0.0686], ["Si", 0.314, 0.7371, 0.4006], ["O", 0.4867, 0.13, 0.1793], ["O", 0.0682, 0.4004, 0.0091], ["O", 0.2654, 0.1881, 0.8454], ["Si", 0.8087, 0.879, 0.0676], ["O", 0.5623, 0.78, 0.6315], ["O", 0.2646, 0.4751, 0.018], ["Ga", 0.1039, 0.5889, 0.4785], ["Si", 0.0614, 0.8559, 0.06], ["Ga", 0.26, 0.7889, 0.6027], ["O", 0.3602, 0.3232, 0.1604], ["O", 0.0088, 0.682, 0.5523], ["Si", 0.7399, 0.6292, 0.45], ["O", 0.0518, 0.8267, 0.3932], ["Si", 0.935, 0.5247, 0.3286], ["O", 0.7441, 0.7434, 0.5149], ["Si", 0.6636, 0.2969, 0.6144], ["O", 0.362, 0.7756, 0.9831], ["O", 0.4167, 0.6705, 0.3479], ["Si", 0.2895, 0.0594, 0.3562], ["O", 0.4725, 0.4846, 0.0756], ["O", 0.6317, 0.3397, 0.129], ["O", 0.8681, 0.0854, 0.4881], ["O", 0.9357, 0.8841, 0.0336], ["O", 0.9123, 0.4772, 0.2066], ["O", 0.733, 0.9069, 0.9634], ["Si", 0.9848, 0.3915, 0.5339], ["O", 0.5764, 0.3477, 0.531], ["O", 0.7425, 0.5372, 0.5485], ["O", 0.3348, 0.1419, 0.0419], ["O", 0.0634, 0.9878, 0.7799], ["O", 0.7168, 0.1405, 0.2699], ["Si", 0.141, 0.8699, 0.3062], ["Si", 0.7268, 0.0093, 0.2671], ["Si", 0.8229, 0.9623, 0.4928], ["O", 0.6035, 0.9607, 0.2631], ["Si", 0.4891, 0.6729, 0.6594], ["O", 0.3492, 0.8297, 0.4878], ["O", 0.1175, 0.7782, 0.8204], ["O", 0.4758, 0.4677, 0.3827], ["O", 0.775, 0.7563, 0.1195], ["Si", 0.4965, 0.2142, 0.7361], ["O", 0.1384, 0.9245, 0.9737], ["Si", 0.3234, 0.2114, 0.5631], ["Si", 0.7919, 0.4874, 0.6605], ["Si", 0.3683, 0.1987, 0.9239], ["O", 0.4702, 0.6052, 0.5485], ["O", 0.4789, 0.3455, 0.7465], ["O", 0.1829, 0.9867, 0.3489], ["O", 0.5336, 0.594, 0.7567], ["O", 0.9862, 0.2574, 0.5424], ["Si", 0.4766, 0.8232, 0.0223], ["Ga", 0.3728, 0.8148, 0.8365], ["O", 0.0529, 0.5776, 0.3371], ["Si", 0.372, 0.4064, 0.0533], ["O", 0.8774, 0.1383, 0.6958], ["Si", 0.163, 0.4575, 0.9347], ["O", 0.1286, 0.8529, 0.5982], ["O", 0.3678, 0.3151, 0.4921], ["O", 0.4734, 0.1507, 0.8547], ["O", 0.7901, 0.9743, 0.1553], ["Si", 0.8295, 0.6069, 0.8825], ["O", 0.9229, 0.4247, 0.4196], ["O", 0.6235, 0.6223, 0.3892], ["O", 0.5654, 0.7394, 0.0738], ["Si", 0.1884, 0.2703, 0.7728], ["Si", 0.484, 0.3462, 0.4362], ["O", 0.8562, 0.5099, 0.9681], ["O", 0.9175, 0.8856, 0.5467], ["Ga", 0.003, 0.1158, 0.7602], ["O", 0.462, 0.9258, 0.1057], ["O", 0.0902, 0.8836, 0.1847], ["O", 0.2372, 0.6625, 0.489], ["O", 0.3693, 0.7298, 0.7061], ["Si", 0.499, 0.5913, 0.4165], ["Ga", 0.6102, 0.2346, 0.2316], ["Si", 0.6831, 0.6785, 0.069], ["Ga", 0.5657, 0.4518, 0.7965], ["Si", 0.06, 0.69, 0.9016], ["Si", 0.6024, 0.4508, 0.0614], ["O", 0.5231, 0.8498, 0.8891], ["O", 0.2941, 0.1141, 0.4776], ["O", 0.2232, 0.2529, 0.6429], ["O", 0.7927, 0.5698, 0.7622], ["Si", 0.4875, 0.9952, 0.2163], ["O", 0.7729, 0.2653, 0.5492], ["O", 0.0637, 0.2393, 0.7938], ["Si", 0.3624, 0.1914, 0.1627], ["O", 0.3995, 0.3236, 0.9523], ["O", 0.2723, 0.9143, 0.7898], ["O", 0.6214, 0.1964, 0.6913], ["O", 0.9315, 0.6874, 0.8726], ["O", 0.3959, 0.9869, 0.3136], ["Ga", 0.6739, 0.8243, 0.8617], ["O", 0.1186, 0.5733, 0.886], ["O", 0.8357, 0.6121, 0.36], ["O", 0.2435, 0.7841, 0.298], ["O", 0.202, 0.3908, 0.8251], ["Si", 0.8783, 0.1862, 0.5699], ["O", 0.4183, 0.1641, 0.6435], ["O", 0.79, 0.9445, 0.365], ["Si", 0.6891, 0.8177, 0.6118], ["O", 0.7409, 0.8046, 0.7332], ["O", 0.6701, 0.5548, 0.1117], ["O", 0.6273, 0.4425, 0.9299], ["O", 0.9073, 0.4293, 0.6411], ["O", 0.6946, 0.3993, 0.7003], ["O", 0.0991, 0.451, 0.5405], ["O", 0.2814, 0.155, 0.2607]]}, "run_times": ["r²SCAN and HSE06 on the channel's crystal in our DFT code (8 atoms): 46 s on 16 vCPUs (Intel Xeon).", "melt, quench and vibrations of the glass with PET-MAD, 6 runs (116 atoms): 928 to 2,333 s each on 4 vCPUs (AMD EPYC, Intel Xeon).", "r²SCAN relaxation of the glass in our DFT code, 6 runs (116 atoms): 116 to 770 s each on 16 vCPUs (AMD EPYC, Intel Xeon).", "levels of the glass in our DFT code, once with HSE06 and twice with dielectric-dependent PBE0, 6 runs (116 atoms): 387 to 1,150 s each on 16 vCPUs (AMD EPYC, Intel Xeon).", "melt and quench of the insulator on the channel with PET-MAD, 10 runs (245 atoms): 546 to 1,340 s each on 16 vCPUs (AMD EPYC, Intel Xeon).", "r²SCAN relaxation of the stack in our DFT code, 10 runs (245 atoms): 225 to 753 s each on 16 vCPUs (AMD EPYC, Intel Xeon)."]}